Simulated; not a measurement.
{"formula": "C16H13Cl5CoN4", "space_group": "P-1", "property": "electric field gradients and quadrupole couplings", "method": {"name": "r²SCAN+rVV10", "program": "dft", "known_error": "In our tests on 74 crystals, none a known magnet or with a U, 83 quadrupole couplings lay typically 10% from the measured ones, but small ones can be far off, and in four salts with nearly degenerate d orbitals Fe's Mössbauer splittings were mostly 1.6 to 3 times too large."}, "notes": ["The gradients are for atoms at rest. Vzz is the tensor's principal value of largest size. A coupling is the size of eQVzz/h, for the isotope's tabulated quadrupole moment Q (Stone, IAEA, INDC(NDS)-0833, 2021). A site's number counts its element's sites in the structure's order.", "The gradients are those of the magnetic state, whose order, uneven filling of the orbitals or slight distortion can give a site a gradient or an asymmetry that the structure's symmetry forbids. Where it makes a site's atoms differ, the largest is given. An NQR line leaves out the hyperfine field of that order, which would split it.", "Our tests had no ²H, and no ¹⁴N in a molecule. Where water or a CH₃, NH₃ or NH₄ group turns, a measured coupling is an average, and can be far smaller.", "The remaining notes are on the crystal's structure and ground state.", "Without a U, the gap in r²SCAN+rVV10 of a compound with moments on an open d shell can be several times too narrow.", "r²SCAN+rVV10 can choose the wrong magnetic order, or give one to a crystal that really has none."], "caution": "Some of these results are doubtful; see the notes after them.", "structure": {"cell": {"a": 6.162, "b": 10.179, "c": 15.399, "alpha": 75.53, "beta": 78.79, "gamma": 73.88}, "sites": [["Co", "2i", 0.1196, 0.3806, 0.2927], ["C", "2i", 0.2649, 0.2597, 0.8789], ["C", "2i", 0.2636, 0.6787, 0.4395], ["C", "2i", 0.2753, 0.1765, 0.9635], ["C", "2i", 0.2867, 0.7635, 0.3561], ["C", "2i", 0.2838, 0.7784, 0.8767], ["C", "2i", 0.2862, 0.9646, 0.6917], ["C", "2i", 0.299, 0.6935, 0.9607], ["C", "2i", 0.3046, 0.0506, 0.6081], ["C", "2i", 0.4231, 0.1915, 0.0172], ["C", "2i", 0.4141, 0.8785, 0.8464], ["C", "2i", 0.4137, 0.9727, 0.7565], ["C", "2i", 0.4316, 0.8558, 0.3392], ["C", "2i", 0.4447, 0.7084, 0.0158], ["C", "2i", 0.4499, 0.1424, 0.5906], ["C", "2i", 0.4631, 0.6287, 0.1033], ["C", "2i", 0.4816, 0.2328, 0.5071], ["N", "2i", 0.3803, 0.6832, 0.5048], ["N", "2i", 0.3954, 0.3537, 0.8485], ["N", "2i", 0.445, 0.1105, 0.1012], ["N", "2i", 0.4542, 0.9401, 0.2573], ["H", "2i", 0.1539, 0.2553, 0.8338], ["H", "2i", 0.155, 0.6061, 0.4586], ["H", "2i", 0.1706, 0.1014, 0.9879], ["H", "2i", 0.1714, 0.769, 0.8341], ["H", "2i", 0.1763, 0.8933, 0.7065], ["H", "2i", 0.1943, 0.7629, 0.3031], ["H", "2i", 0.1977, 0.6166, 0.9858], ["H", "2i", 0.2097, 0.0496, 0.5559], ["H", "2i", 0.3434, 0.0381, 0.1266], ["H", "2i", 0.3541, 0.6215, 0.5679], ["H", "2i", 0.3823, 0.418, 0.7856], ["H", "2i", 0.3667, 0.5504, 0.1339], ["H", "2i", 0.3991, 0.2373, 0.45], ["Cl", "2i", 0.0833, 0.4089, 0.1451], ["Cl", "2i", 0.0879, 0.1733, 0.3814], ["Cl", "2i", 0.0923, 0.925, 0.1315], ["Cl", "2i", 0.1315, 0.4434, 0.6499], ["Cl", "2i", 0.4796, 0.3955, 0.2952]], "relaxed_in": "r²SCAN+rVV10", "starting_structure": "a measured one from the Crystallography Open Database"}, "values": {"sites": {"Co": {"Vzz_1e21_V_per_m2": 1.11, "asymmetry": 0.99, "isotope": "59Co", "quadrupole_coupling_size_MHz": 11.3, "highest_NQR_line_MHz": 2.16}, "C1": {"Vzz_1e21_V_per_m2": -3.81, "asymmetry": 0.62}, "C2": {"Vzz_1e21_V_per_m2": -3.47, "asymmetry": 0.42}, "C3": {"Vzz_1e21_V_per_m2": 2.98, "asymmetry": 0.55}, "C4": {"Vzz_1e21_V_per_m2": 3.32, "asymmetry": 0.23}, "C5": {"Vzz_1e21_V_per_m2": 3.42, "asymmetry": 0.44}, "C6": {"Vzz_1e21_V_per_m2": 3.55, "asymmetry": 0.33}, "C7": {"Vzz_1e21_V_per_m2": 4.13, "asymmetry": 0.22}, "C8": {"Vzz_1e21_V_per_m2": 3.83, "asymmetry": 0.25}, "C9": {"Vzz_1e21_V_per_m2": -3.14, "asymmetry": 0.74}, "C10": {"Vzz_1e21_V_per_m2": 3.58, "asymmetry": 0.91}, "C11": {"Vzz_1e21_V_per_m2": 2.87, "asymmetry": 0.38}, "C12": {"Vzz_1e21_V_per_m2": 3.11, "asymmetry": 0.58}, "C13": {"Vzz_1e21_V_per_m2": 2.48, "asymmetry": 0.22}, "C14": {"Vzz_1e21_V_per_m2": 2.77, "asymmetry": 0.18}, "C15": {"Vzz_1e21_V_per_m2": 3.76, "asymmetry": 0.91}, "C16": {"Vzz_1e21_V_per_m2": 3.57, "asymmetry": 1.0}, "N1": {"Vzz_1e21_V_per_m2": 1.75, "asymmetry": 0.46, "isotope": "14N", "quadrupole_coupling_size_MHz": 0.863, "highest_NQR_line_MHz": 0.746}, "N2": {"Vzz_1e21_V_per_m2": 1.79, "asymmetry": 0.27, "isotope": "14N", "quadrupole_coupling_size_MHz": 0.887, "highest_NQR_line_MHz": 0.726}, "N3": {"Vzz_1e21_V_per_m2": 2.95, "asymmetry": 0.34, "isotope": "14N", "quadrupole_coupling_size_MHz": 1.46, "highest_NQR_line_MHz": 1.22}, "N4": {"Vzz_1e21_V_per_m2": -9.91, "asymmetry": 0.24, "isotope": "14N", "quadrupole_coupling_size_MHz": 4.9, "highest_NQR_line_MHz": 3.96}, "H1": {"Vzz_1e21_V_per_m2": 2.7, "asymmetry": 0.05, "isotope": "2H", "quadrupole_coupling_size_MHz": 0.186, "highest_NQR_line_MHz": 0.142}, "H2": {"Vzz_1e21_V_per_m2": 2.78, "asymmetry": 0.07, "isotope": "2H", "quadrupole_coupling_size_MHz": 0.192, "highest_NQR_line_MHz": 0.147}, "H3": {"Vzz_1e21_V_per_m2": 2.61, "asymmetry": 0.03, "isotope": "2H", "quadrupole_coupling_size_MHz": 0.181, "highest_NQR_line_MHz": 0.137}, "H4": {"Vzz_1e21_V_per_m2": 2.82, "asymmetry": 0.07, "isotope": "2H", "quadrupole_coupling_size_MHz": 0.195, "highest_NQR_line_MHz": 0.15}, "H5": {"Vzz_1e21_V_per_m2": 2.81, "asymmetry": 0.07, "isotope": "2H", "quadrupole_coupling_size_MHz": 0.194, "highest_NQR_line_MHz": 0.149}, "H6": {"Vzz_1e21_V_per_m2": 2.75, "asymmetry": 0.03, "isotope": "2H", "quadrupole_coupling_size_MHz": 0.19, "highest_NQR_line_MHz": 0.144}, "H7": {"Vzz_1e21_V_per_m2": 2.73, "asymmetry": 0.03, "isotope": "2H", "quadrupole_coupling_size_MHz": 0.189, "highest_NQR_line_MHz": 0.143}, "H8": {"Vzz_1e21_V_per_m2": 2.74, "asymmetry": 0.04, "isotope": "2H", "quadrupole_coupling_size_MHz": 0.189, "highest_NQR_line_MHz": 0.144}, "H9": {"Vzz_1e21_V_per_m2": 2.24, "asymmetry": 0.13, "isotope": "2H", "quadrupole_coupling_size_MHz": 0.155, "highest_NQR_line_MHz": 0.121}, "H10": {"Vzz_1e21_V_per_m2": 2.96, "asymmetry": 0.11, "isotope": "2H", "quadrupole_coupling_size_MHz": 0.205, "highest_NQR_line_MHz": 0.159}, "H11": {"Vzz_1e21_V_per_m2": 2.89, "asymmetry": 0.12, "isotope": "2H", "quadrupole_coupling_size_MHz": 0.2, "highest_NQR_line_MHz": 0.156}, "H12": {"Vzz_1e21_V_per_m2": 2.6, "asymmetry": 0.06, "isotope": "2H", "quadrupole_coupling_size_MHz": 0.18, "highest_NQR_line_MHz": 0.138}, "H13": {"Vzz_1e21_V_per_m2": 2.64, "asymmetry": 0.06, "isotope": "2H", "quadrupole_coupling_size_MHz": 0.182, "highest_NQR_line_MHz": 0.139}, "Cl1": {"Vzz_1e21_V_per_m2": 9.04, "asymmetry": 0.18, "Vzz_axis": "towards a neighbouring Co", "isotope": "35Cl", "quadrupole_coupling_size_MHz": 17.9, "highest_NQR_line_MHz": 8.98}, "Cl2": {"Vzz_1e21_V_per_m2": 9.5, "asymmetry": 0.17, "Vzz_axis": "towards a neighbouring Co", "isotope": "35Cl", "quadrupole_coupling_size_MHz": 18.8, "highest_NQR_line_MHz": 9.43}, "Cl3": {"Vzz_1e21_V_per_m2": -2.83, "asymmetry": 0.57, "Vzz_axis": "at 76° to the line to its nearest atom, an H", "isotope": "35Cl", "quadrupole_coupling_size_MHz": 5.6, "highest_NQR_line_MHz": 2.95}, "Cl4": {"Vzz_1e21_V_per_m2": 7.89, "asymmetry": 0.23, "Vzz_axis": "towards a neighbouring Co", "isotope": "35Cl", "quadrupole_coupling_size_MHz": 15.6, "highest_NQR_line_MHz": 7.87}, "Cl5": {"Vzz_1e21_V_per_m2": 8.22, "asymmetry": 0.15, "Vzz_axis": "towards a neighbouring Co", "isotope": "35Cl", "quadrupole_coupling_size_MHz": 16.2, "highest_NQR_line_MHz": 8.14}}}, "ground_state": {"method": "r²SCAN+rVV10", "program": "dft", "energy_above_hull_meV_per_atom": 212, "magnetic_order": "ferromagnetic", "kind_of_order_is_decided_in_this_method": false}, "notes_on_the_results": {"notes": ["By Löwdin's projections, Cl1's p orbital along the axis of Vzz holds 1.80 electrons, and the two across it 1.94 each on average; Cl2's p orbital along the axis of Vzz holds 1.79 electrons, and the two across it 1.94 each on average; Cl5's p orbital along the axis of Vzz holds 1.80 electrons, and the two across it 1.93 each on average. These counts move charge from anions to cations, so they compare only between sites with like neighbours, and to about 0.03 electron. In our tests an imbalance of under 0.2 electron followed the gradient poorly.", "Where the asymmetry is near 1, Vzz's sign and axis say little.", "The remaining notes are on the crystal's structure and ground state.", "The magnetic order is undecided, since the lowest states are too close to rank with confidence."]}, "run_times": {"this_property": ["r²SCAN+rVV10 single point with electric field gradients (78 atoms, 64 k-points, spin-polarised): 6.4 min on 16 vCPUs (Intel Xeon).", "r²SCAN+rVV10 single point (78 atoms, 64 k-points, spin-polarised): 5.1 min on 16 vCPUs (Intel Xeon).", "Together these used 3.1 vCPU-hours."]}}